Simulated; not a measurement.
{"formula": "Cd2ZrF8·6H2O", "space_group": "C2/c", "property": "band gap", "method": {"name": "HSE06, without phonons or spin–orbit coupling, but for the values that name the coupling", "program": "dft"}, "notes": ["Coordinates of k are in the reciprocal axes of the conventional cell."], "structure": {"cell": {"a": 11.388, "b": 8.15, "c": 12.602, "beta": 111.48}, "sites": [["Cd", "8f", 0.1767, 0.1189, 0.213], ["Zr", "4e", 0, 0.7644, 0.25], ["O", "8f", 0.0316, 0.3094, 0.1004], ["O", "8f", 0.1886, 0.2278, 0.3759], ["O", "8f", 0.2019, 0.0232, 0.0545], ["H", "8f", 0.0468, 0.3178, 0.0285], ["H", "8f", 0.0556, 0.4157, 0.1398], ["H", "8f", 0.1098, 0.2459, 0.3894], ["H", "8f", 0.1325, 0.0307, 0.98], ["H", "8f", 0.2253, 0.4169, 0.9507], ["H", "8f", 0.2366, 0.33, 0.4015], ["F", "8f", 0.0092, 0.0311, 0.8567], ["F", "8f", 0.0905, 0.3191, 0.9182], ["F", "8f", 0.1096, 0.4318, 0.7275], ["F", "8f", 0.1876, 0.1479, 0.7868]], "relaxed_in": "r²SCAN+rVV10", "starting_structure": "a calculated one from the Materials Project"}, "values": {"band_gap_eV": 6.7, "gap_type": "indirect", "valence_top_at": "zone-boundary point k = (1, 0, 0)", "conduction_bottom_at": "Γ", "least_direct_gap_eV": 6.75, "least_direct_gap_at": "Γ", "band_gap_with_spin_orbit_eV": 6.7}, "ground_state": {"method": "r²SCAN+rVV10", "program": "dft", "energy_above_hull_meV_per_atom": 0, "band_gap_eV": 5.27, "magnetic_order": "none"}, "notes_on_the_results": {"notes": ["Spin–orbit coupling doesn't change the gap in r²SCAN on this structure, and so is taken not to change HSE06's."], "on_the_method": {"known_error": "In our tests on 19 crystals other than halides to which it gave over 6 eV, HSE06 missed the measured gap, mostly an edge of absorption, by 0.65 eV on average, and was usually too narrow."}}, "run_times": {"this_property": ["HSE06 single point with band energies (58 atoms, 15 k-points, bands at 5 k-points): 43 s on 16 vCPUs (AMD EPYC).", "r²SCAN single point, 2 runs (58 atoms): 10 s (24 k-points) and 14 s (72 k-points) on 16 vCPUs (AMD EPYC).", "r²SCAN single point with band energies, 2 runs (58 atoms, 24 k-points): 14 s (bands at 14 k-points) and 21 s (bands at 50 k-points) on 16 vCPUs (AMD EPYC).", "r²SCAN+SOC single point with band energies (58 atoms, 24 k-points, with a search for the band edges over many further k-points): 42 s on 16 vCPUs (AMD EPYC).", "Together these used 38 vCPU-minutes.", "Of these, the runs added for a study of the band edges with spin–orbit coupling (methods run: r²SCAN, r²SCAN+SOC) used 27 vCPU-minutes.", "A calculation may also rest on runs that weren't added for it."]}}